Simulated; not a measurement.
{"formula": "RhPt4", "space_group": "I4/m", "property": "surface energy and work function", "of": {"face": "(1 1 0)", "terminations": ["Rh, with Pt at 0.87 Å beneath it as cut", "Pt, with Pt at 0.89 Å, Pt at 1.76 Å and Pt at 2.65 Å beneath it as cut"]}, "method": {"name": "r²SCAN on a slab", "program": "dft", "known_error": "In our r²SCAN tests on four faces of Fe and Ni, work functions were 0.25 to 1.0 eV too low, and Fe's mean surface energy matched measurement; other magnets' are untested."}, "notes": ["The slab was started in the crystal's magnetic order, and no other was tried at the face.", "The surface stress is rough: in our test on one face of a metal, it went from 0.8 to 1.9 N/m with the mesh and the thickness.", "The moments are sizes, for each element's outermost atoms, however deep those lie. Each is within a sphere whose radius is about 0.4 of its atom's shortest bond, so a change in that bond at the face changes the value by that alone.", "The slab's two sides differ, so its energy and stress are their means, and any pair of numbers is in the order of the terminations.", "The slab is bare and stoichiometric. A learned potential (PET-OMat) chose its cut and starting positions, from which r²SCAN relaxed it, with its middle held. A reconstruction may have been missed, and no other thickness was tried.", "The values leave out spin–orbit coupling.", "The remaining notes are on the crystal's structure and ground state.", "The magnetic orders were compared without spin–orbit coupling, which is strong on Rh, and can change which is lowest.", "r²SCAN can give a metal moments that are too large, or that the real one lacks, and can choose the wrong order."], "values": {"mean_surface_energy_J_per_m2": 2.25, "work_function_eV": [4.72, 5.27], "mean_tensile_surface_stress_averaged_over_directions_N_per_m": 2.9, "outer_atoms_move_out_from_slab_middle_A": [{"Rh": -0.17}, {"Pt": -0.2}], "moment_within_spheres_of_topmost_atoms_μB": [{"Rh": 1.15, "Pt": 0.35}, {"Rh": 0.84, "Pt": 0.11}], "their_moment_within_spheres_in_the_crystal_μB": [{"Rh": 1.01, "Pt": 0.37}, {"Rh": 1.01, "Pt": 0.37}]}, "structure": {"cell": {"a": 6.2, "c": 3.917}, "sites": [["Rh", "2a", 0, 0, 0], ["Pt", "8h", 0.2011, 0.3985, 0]], "relaxed_in": "r²SCAN", "starting_structure": "a calculated one from the Alexandria database", "slab": {"atoms": 15, "thickness_A": 13.2, "surface_cell": {"a": 3.92, "b": 4.8, "gamma": 65.9}}}, "ground_state": {"method": "r²SCAN", "program": "dft", "energy_above_hull_meV_per_atom": 0, "magnetic_order": "ferromagnetic"}, "notes_on_the_results": {"notes": ["The cut breaks 34.9 Rh–Pt (2.77 Å) and 23.3 Pt–Pt (2.76 to 2.77 Å) bonds per nm², for the two new faces together.", "Another cut of this face gives 2.23 J/m²."]}, "run_times": {"this_property": ["The learned potential PET-OMat, first guess at the structure, which DFT may not use (5 atoms): 8 s on 4 vCPUs (Intel Xeon).", "The learned potential PET-OMat, screening and relaxations of candidate slabs, 3 runs (at most 96 atoms): from 26 s (1 face) to 1.7 min (15 faces) on 16 vCPUs, summing to 2.5 min.", "r²SCAN relaxation in a fixed cell, 6 runs (spin-polarised, cell with vacuum): from 75 s (15 atoms, 100 k-points, 5 steps) to 3.9 min (40 atoms, 32 k-points, 4 steps) on 16 vCPUs (Intel Xeon), summing to 15 min.", "r²SCAN single point, 10 runs (spin-polarised): from 36 s (5 atoms, 2,784 k-points) to 2.8 min (40 atoms, 72 k-points, cell with vacuum) on 16 vCPUs, summing to 17 min.", "Together these used 9.3 vCPU-hours.", "These runs were for 5 cuts of its faces together."]}}